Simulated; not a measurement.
{"formula": "K3CeU2Se6", "space_group": "C2/m", "property": "magnetic ground state among collinear orders", "method": {"name": "r²SCAN+rVV10", "program": "dft", "known_error": "On compounds of Ce, Yb and the actinides in our tests, it told rightly whether a magnet has a net moment or is an antiferromagnet in 29 of 41, and gave moments to 30 of 43 that have no magnetic order. Its competing phases and elements may have used any of our builds. Put on one zero, their energies agreed within 0.13 meV per atom in nine of ten, but about one magnetic run in fifty ended in another state."}, "notes": ["The moments are spins alone, and a site's is that within a sphere whose radius is about 0.4 of its atom's shortest bond.", "A label such as Se1 counts that element's sites, in the structure's order.", "The values with spin–orbit coupling rest on a further run, with no atom moved and the spins started along c. All the others leave it out. A small change in Ce's spin doesn't show that the coupling matters little.", "r²SCAN leaves the 4f electron of trivalent Ce at the Fermi level, which can make an insulator a metal. A partly filled 4f shell has several states in r²SCAN, and a calculation can end in one that is up to 0.1 eV per atom above the lowest.", "A partly filled 5f shell has several states in r²SCAN, and a calculation can end in one that is up to 0.1 eV per atom above the lowest, with another gap and another ranking of the magnetic orders.", "The moments on uranium are the spins alone, without the orbital moment, which opposes the spin and is usually as large or larger. The real moments on uranium, and their order, may be quite different, or they may vanish.", "r²SCAN puts the filled 5f levels of uranium too high and the empty ones too low, so the real gap may be much wider than r²SCAN's.", "The ground state's two gaps alone don't show whether spin–orbit coupling has inverted the bands.", "With spin–orbit coupling a gap in r²SCAN+rVV10 is usually too narrow, unless the bands are inverted, so it needn't be nearer the real one than the gap without.", "The moment on Ce is the spin alone, without the orbital moment, which opposes the spin and is usually larger."], "caution": "Some of these results are doubtful; see the notes after them.", "values": {"magnetic_order": "ferromagnetic", "kind_of_order_is_decided_in_this_method": false, "net_moment_μB_per_formula_unit": 7.0, "magnetisation_T": 0.22, "site_moments_μB": {"Ce": 1.09, "U": 2.66, "Se1": -0.03, "Se2": -0.03}, "with_spin_orbit": {"sizes_of_spin_moments_μB": {"Ce": 1.09, "U": 2.52}, "net_spin_moment_μB_per_formula_unit": 6.77}, "without_it_on_the_same_k_points": {"sizes_of_spin_moments_μB": {"Ce": 1.09, "U": 2.66}, "net_spin_moment_μB_per_formula_unit": 7.0}, "list_of_orders_from_another_structure_or_filling": [{"order": "spins opposed in 2/3 of the U–U pairs at 4.33 Å, half at 7.97 Å and 1/3 of the Ce–U pairs at 4.33 Å", "energy_meV_per_magnetic_atom": -21}, {"order": "parallel spins with another filling of the orbitals", "energy_meV_per_magnetic_atom": -20}, {"order": "spins opposed in 2/3 of the U–U pairs at 4.33 Å, half at 7.97 Å and 2/3 of the Ce–U pairs at 4.33 Å", "energy_meV_per_magnetic_atom": -17.9}, {"order": "parallel spins", "energy_meV_per_magnetic_atom": 0}, {"order": "spins opposed in all of the U–U pairs at 4.33 Å, none at 7.97 Å and half of the Ce–U pairs at 4.33 Å", "energy_meV_per_magnetic_atom": 16.1}]}, "structure": {"cell": {"a": 7.491, "b": 12.982, "c": 7.966, "beta": 108.29}, "sites": [["K", "2a", 0, 0, 0], ["K", "4g", 0, 0.3344, 0], ["Ce", "2d", 0, 0.5, 0.5], ["U", "4h", 0, 0.167, 0.5], ["Se", "4i", 0.2347, 0, 0.7135], ["Se", "8j", 0.2395, 0.3319, 0.7139]], "relaxed_in": "r²SCAN+rVV10", "starting_structure": "a calculated one from the Alexandria database"}, "ground_state": {"method": "r²SCAN+rVV10", "program": "dft", "energy_above_hull_meV_per_atom": 0}, "notes_on_the_results": {"notes": ["By their coarse meshes of k-points, the list's energies can be several meV off.", "The runs in the list of orders had another structure, spin state or filling of the orbitals than the ground state, so their energies don't measure the coupling of its spins.", "The magnetic order is undecided, since an order that lay near or below parallel spins in rougher runs has no final run on this structure. The values are for the lowest that has one.", "This is the lowest state found from 15 collinear starts. The list's distances and energies, per Ce or U atom, are from rougher runs with fewer k-points, on the structure to which parallel spins first relaxed. With the full k-points, the best other state lies 16.4 meV per Ce or U atom higher. Relaxing the crystal in its magnetic order failed or led to another order, so its structure is not its own minimum. The list leaves out further states, from −12.6 up.", "Parallel spins gain 56 meV per Ce or U atom by a distortion that changes the crystal's symmetry, to which an opposed order led. Much of that gain may come from another filling of the f orbitals, and not from the atoms' moves.", "Another order, which lay 17.9 meV per Ce or U atom below parallel spins in the rougher runs, has no final run on this state's structure. So their lead may be smaller."]}}